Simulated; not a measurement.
{"material": "amorphous SiO₂/largely crystalline HfO₂ with an oxide layer of 75% V and 25% Y", "family": "dipole layers between amorphous silica and largely crystalline hafnia", "design": {"dopant": "V", "codopant": "Y", "share": 25}, "added_cations_1e14_per_cm2": {"V": 5.44, "Y": 1.81}, "method": "Learned potentials made this structure. NEP89 quenched the two films, and PET-MAD relaxed them, and then, with every mass set to 25 u, melted the middle of the stack at 5000 K, held it at 3200 K for 4.5 ps, cooled it to 1400 K in 9 ps and then to 100 K, and relaxed it. r²SCAN at 500 eV (PAW, Γ point, dipole correction) then relaxed it for up to 12 steps, towards 0.12 eV/Å. Atoms tagged 0 stayed where the potentials put them, and those tagged 2 moved as one body. The undoped stacks' and crystalline oxides' values were calculated beforehand in the DFT code, with the same PAW files. A threshold shift is the vacuum step of a blank, which is the same stack with a layer of HfO₂, less this stack's.", "check_against_measurements": "This method missed its check: for six elements, differences between mean shifts were 0.32 V off, where 0.25 was allowed and predicting no change gives 0.44. That supports a large change's direction, and not its size. The other quantities are unchecked. No measured shift was compared for V. Measured with Y alone, in other stacks: −0.14 V for 0.1 nm of its oxide, and −0.22 V for 0.7 nm (Zheng et al., IEEE Transactions on Electron Devices, 2022).", "limits": "There is no silicon channel, gate metal or fixed charge, and the layer was put at the interface by hand. The potentials have no explicit long-range electrostatics. PET-MAD's energies favour large dipoles more than r²SCAN's do, so it probably exaggerates differences between layers. The slab's free faces can set its gap. The melt's height is fixed by an assumed volume for each oxide, which the added thickness mostly repeats.", "note": "This is one small glass. Its step scatters from glass to glass by 0.6 to 1.2 V, depending on the layer, so only the mean of many is a prediction. A state's shares are as the DFT code divides it among the atoms, and another division would give other shares.", "zero_of_the_shifts": "The blank only adds HfO₂ to HfO₂, which should shift nothing, yet its vacuum step lies 0.26 ± 0.05 V from that of the stack with no layer, for an unknown cause. So the zero of these shifts is unsure by about that much, and those from the blank were mostly more negative than the measured ones.", "threshold_shift_of_all_cells_V": {"mean": -0.318, "standard_error": 0.074, "cells": 126, "mean_from_the_stack_with_no_layer": -0.05}, "r2SCAN": {"vacuum_step_hafnia_less_silica_eV": -2.111, "slab_gap_eV": 2.503, "highest_filled_state_shares": {"O": 0.93, "Si": 0.0, "Hf": 0.04, "V": 0.02, "Y": 0.0}, "lowest_empty_state_shares": {"O": 0.25, "Si": 0.0, "Hf": 0.05, "V": 0.71, "Y": 0.0}, "threshold_shift_V": 0.187, "largest_force_left_eV_per_angstrom": 0.082, "dopants": {"V": {"effective_coordination_number": 3.9, "oxygen_bond_angstrom": 1.714, "share_of_its_oxygens_on_Si": 0.17, "share_of_its_oxygens_on_Hf": 0.61}, "Y": {"effective_coordination_number": 4.83, "oxygen_bond_angstrom": 2.18, "share_of_its_oxygens_on_Si": 0.2, "share_of_its_oxygens_on_Hf": 0.7}}, "Si_O_Si_bridges": 44, "oxygens_on_one_Si": 8, "O_O_bonds": 0}, "structure_from_the_learned_potentials": {"cell_angstrom": [10.5, 10.5, 30.0], "elements": "O O O O O Si O Si O O O O Si O Si O Si O Si O O O O Si O Si Si Si O Si O O O Si O Si Si O Si Si O O Si O O Si O Si O O O O O O O Si Si O O O O Si O O O O O O Si O O Si O O O O Hf O Hf Hf Hf Hf O O O O O O O Hf O O O O O O Hf O Hf Hf O O O O O O Hf O O O O Hf O Hf O O O Hf O Hf O O O O Hf O O O O O Hf Hf Hf O O Hf Hf O O Hf O Hf Hf Hf V O O Y O O O V V O O V O O O O O O O O V O Y O O V", "tags": "11101000101010011001111111101001000111111101001000110011101000000100001011211122222121222121112122121111212211212121222222112212221211111211211211111111111111111111111111", "positions_angstrom": [[4.463, 1.594, 10.542], [2.54, 7.575, 9.912], [4.158, 10.33, 13.038], [7.817, 4.798, 8.159], [10.434, 3.935, 12.281], [1.522, 1.25, 6.408], [5.402, 3.393, 7.902], [4.64, 0.647, 6.539], [4.557, 5.382, 14.317], [2.52, 8.545, 5.588], [3.88, 4.033, 9.992], [1.077, 5.396, 6.889], [4.583, 0.304, 9.614], [9.558, 6.74, 8.12], [8.636, 4.002, 7.003], [9.267, 1.184, 9.344], [2.234, 6.715, 11.232], [3.071, 0.876, 6.294], [10.462, 2.067, 8.762], [1.166, 7.535, 12.117], [1.616, 5.294, 10.813], [7.702, 6.636, 10.204], [1.365, 10.163, 12.501], [0.33, 4.296, 10.788], [10.097, 1.215, 11.769], [9.183, 7.29, 14.338], [1.098, 8.73, 13.191], [1.106, 8.886, 6.306], [6.836, 8.484, 11.984], [4.436, 5.568, 5.907], [0.708, 10.421, 5.845], [0.681, 2.99, 9.878], [4.964, 9.688, 5.906], [10.241, 6.297, 6.701], [1.336, 2.779, 5.803], [7.069, 9.739, 11.024], [4.816, 6.487, 13.139], [8.632, 9.512, 10.474], [3.593, 2.81, 11.12], [8.98, 0.595, 10.817], [3.572, 6.527, 12.116], [9.604, 5.008, 10.048], [2.011, 4.146, 6.435], [8.126, 7.912, 15.419], [1.316, 8.785, 7.932], [4.153, 4.334, 8.387], [2.219, 2.142, 11.811], [5.995, 3.208, 6.378], [0.04, 7.7, 5.923], [4.352, 5.691, 7.528], [6.134, 6.06, 12.301], [10.38, 4.805, 18.627], [7.597, 3.036, 6.272], [9.241, 5.176, 6.033], [3.105, 10.122, 9.594], [1.026, 1.258, 12.568], [7.388, 6.963, 11.79], [9.753, 3.099, 7.744], [9.845, 5.964, 14.954], [5.626, 4.54, 5.513], [3.855, 8.33, 7.827], [4.02, 8.399, 6.197], [4.667, 7.1, 5.461], [5.421, 1.825, 5.774], [1.115, 1.322, 7.953], [5.742, 9.803, 10.119], [2.792, 3.655, 7.788], [5.012, 0.698, 8.124], [2.661, 8.774, 8.849], [3.067, 4.83, 5.393], [4.359, 3.422, 12.416], [8.626, 5.834, 9.089], [6.002, 8.286, 20.76], [2.476, 3.008, 20.89], [2.351, 2.021, 24.606], [3.15, 3.127, 14.859], [4.178, 9.459, 20.514], [2.501, 8.273, 20.61], [7.6, 8.419, 24.179], [2.349, 5.832, 23.083], [0.6, 8.42, 24.181], [0.6, 3.168, 24.181], [7.6, 6.946, 22.791], [0.71, 7.672, 19.022], [0.599, 9.67, 22.596], [9.515, 1.905, 17.718], [0.601, 1.697, 22.791], [5.851, 7.274, 24.605], [0.601, 4.42, 22.598], [5.932, 6.817, 19.332], [9.348, 9.713, 24.552], [4.98, 7.891, 13.951], [1.739, 1.13, 17.347], [6.908, 0.326, 15.747], [9.349, 2.021, 24.604], [5.862, 3.133, 20.709], [4.101, 8.418, 24.182], [7.599, 1.696, 22.79], [0.188, 1.246, 16.146], [5.849, 5.832, 23.083], [7.583, 0.138, 18.767], [8.605, 2.461, 15.293], [2.275, 5.589, 20.685], [1.894, 5.903, 17.188], [2.35, 7.272, 24.607], [9.19, 0.322, 21.005], [5.849, 0.583, 23.08], [9.35, 7.272, 24.606], [5.848, 0.35, 20.876], [2.396, 0.274, 20.765], [4.098, 4.418, 22.6], [7.804, 9.304, 16.789], [7.599, 9.669, 22.595], [7.552, 4.262, 20.541], [4.098, 9.668, 22.598], [4.365, 8.108, 18.985], [2.347, 9.714, 24.555], [2.349, 0.583, 23.081], [0.6, 6.947, 22.792], [9.35, 0.584, 23.08], [5.85, 2.023, 24.606], [5.849, 4.464, 24.557], [0.042, 10.376, 19.004], [9.409, 5.249, 20.929], [7.6, 3.168, 24.181], [4.1, 1.696, 22.792], [8.068, 2.474, 19.818], [4.1, 6.945, 22.795], [7.598, 4.419, 22.598], [2.347, 4.463, 24.558], [6.14, 1.673, 19.285], [9.35, 5.833, 23.082], [2.465, 1.607, 19.155], [9.308, 8.206, 20.728], [2.095, 3.659, 18.554], [0.615, 9.165, 20.489], [4.087, 4.148, 20.392], [9.349, 4.462, 24.554], [7.414, 5.443, 18.94], [2.63, 7.014, 18.885], [5.85, 9.714, 24.554], [0.814, 4.179, 20.495], [7.692, 9.425, 20.444], [4.1, 3.168, 24.182], [7.026, 2.007, 15.805], [4.185, 0.086, 18.682], [7.635, 8.079, 18.614], [9.304, 6.699, 19.09], [5.889, 2.771, 14.725], [7.472, 0.784, 11.497], [2.838, 8.377, 17.192], [3.96, 9.311, 14.227], [9.527, 1.299, 19.275], [5.856, 5.612, 20.982], [8.576, 6.781, 12.873], [4.186, 9.37, 17.263], [6.599, 2.43, 17.386], [4.053, 10.263, 15.748], [10.218, 8.527, 13.986], [4.268, 5.611, 18.937], [0.592, 3.485, 16.126], [2.356, 8.615, 14.234], [0.676, 1.669, 14.117], [0.314, 2.262, 19.942], [4.454, 3.633, 14.131], [4.256, 2.532, 19.042], [9.951, 3.955, 14.278], [5.684, 8.666, 16.935], [9.552, 10.144, 16.365], [1.11, 4.461, 17.436]]}, "structure_after_r2SCAN": {"cell_angstrom": [10.5, 10.5, 30.0], "elements": "O O O O O Si O Si O O O O Si O Si O Si O Si O O O O Si O Si Si Si O Si O O O Si O Si Si O Si Si O O Si O O Si O Si O O O O O O O Si Si O O O O Si O O O O O O Si O O Si O O O O Hf O Hf Hf Hf Hf O O O O O O O Hf O O O O O O Hf O Hf Hf O O O O O O Hf O O O O Hf O Hf O O O Hf O Hf O O O O Hf O O O O O Hf Hf Hf O O Hf Hf O O Hf O Hf Hf Hf V O O Y O O O V V O O V O O O O O O O O V O Y O O V", "tags": "11101000101010011001111111101001000111111101001000110011101000000100001011211122222121222121112122121111212211212121222222112212221211111211211211111111111111111111111111", "positions_angstrom": [[4.644, 1.556, 10.516], [2.585, 7.587, 9.92], [4.354, 10.205, 12.827], [7.817, 4.798, 8.159], [10.587, 3.92, 12.235], [1.522, 1.25, 6.408], [5.402, 3.393, 7.902], [4.64, 0.647, 6.539], [4.657, 5.24, 14.266], [2.52, 8.545, 5.588], [3.949, 4.027, 9.993], [1.077, 5.396, 6.889], [4.666, 0.248, 9.608], [9.558, 6.74, 8.12], [8.636, 4.002, 7.003], [9.286, 1.2, 9.4], [2.372, 6.644, 11.189], [3.071, 0.876, 6.294], [10.462, 2.067, 8.762], [1.464, 7.439, 12.25], [1.647, 5.312, 10.692], [7.727, 6.663, 10.192], [1.578, 10.115, 12.163], [0.375, 4.307, 10.725], [10.214, 1.182, 11.802], [9.471, 7.355, 14.159], [1.291, 8.81, 13.066], [1.106, 8.886, 6.306], [6.916, 8.464, 12.015], [4.436, 5.568, 5.907], [0.708, 10.421, 5.845], [0.709, 2.993, 9.844], [4.964, 9.688, 5.906], [10.241, 6.297, 6.701], [1.336, 2.779, 5.803], [7.157, 9.715, 11.041], [4.903, 6.347, 13.086], [8.727, 9.496, 10.51], [3.781, 2.775, 11.073], [9.062, 0.579, 10.87], [3.752, 6.304, 11.961], [9.595, 4.996, 10.057], [2.011, 4.146, 6.435], [8.496, 7.926, 15.32], [1.316, 8.785, 7.932], [4.153, 4.334, 8.387], [2.366, 2.154, 11.649], [5.995, 3.208, 6.378], [0.04, 7.7, 5.923], [4.352, 5.691, 7.528], [6.303, 6.001, 12.356], [11.169, 4.795, 18.409], [7.597, 3.036, 6.272], [9.241, 5.176, 6.033], [3.168, 10.102, 9.606], [1.246, 1.202, 12.394], [7.491, 6.954, 11.79], [9.753, 3.099, 7.744], [10.304, 6.126, 14.771], [5.626, 4.54, 5.513], [3.855, 8.33, 7.827], [4.02, 8.399, 6.197], [4.667, 7.1, 5.461], [5.421, 1.825, 5.774], [1.115, 1.322, 7.953], [5.859, 9.765, 10.087], [2.792, 3.655, 7.788], [5.012, 0.698, 8.124], [2.661, 8.774, 8.849], [3.067, 4.83, 5.393], [4.582, 3.3, 12.391], [8.626, 5.834, 9.089], [6.761, 8.262, 20.563], [3.24, 2.986, 20.697], [3.136, 1.991, 24.389], [3.834, 2.758, 14.973], [4.938, 9.422, 20.299], [3.278, 8.233, 20.408], [8.385, 8.389, 23.962], [3.134, 5.802, 22.866], [1.385, 8.39, 23.964], [1.385, 3.138, 23.964], [8.385, 6.916, 22.574], [1.49, 7.641, 18.825], [1.384, 9.64, 22.38], [10.235, 1.925, 17.544], [1.386, 1.667, 22.574], [6.636, 7.244, 24.388], [1.386, 4.39, 22.381], [6.696, 6.798, 19.123], [10.133, 9.683, 24.335], [4.924, 7.765, 13.886], [2.449, 1.136, 17.17], [7.541, 0.397, 15.527], [10.134, 1.991, 24.388], [6.653, 3.141, 20.52], [4.886, 8.388, 23.965], [8.384, 1.666, 22.574], [0.881, 1.211, 15.99], [6.634, 5.802, 22.866], [8.329, 0.15, 18.564], [9.205, 2.523, 15.198], [3.054, 5.563, 20.481], [2.667, 5.859, 16.96], [3.134, 7.242, 24.39], [9.949, 0.304, 20.784], [6.634, 0.553, 22.863], [10.135, 7.242, 24.389], [6.612, 0.324, 20.652], [3.145, 0.239, 20.582], [4.883, 4.388, 22.383], [8.432, 9.392, 16.625], [8.384, 9.639, 22.378], [8.344, 4.271, 20.324], [4.883, 9.638, 22.381], [5.129, 8.083, 18.764], [3.132, 9.684, 24.338], [3.134, 0.553, 22.864], [1.385, 6.917, 22.575], [10.135, 0.554, 22.863], [6.635, 1.993, 24.389], [6.634, 4.434, 24.34], [0.815, 10.36, 18.801], [10.193, 5.251, 20.705], [8.385, 3.138, 23.964], [4.885, 1.666, 22.575], [8.851, 2.474, 19.635], [4.884, 6.915, 22.578], [8.382, 4.389, 22.381], [3.132, 4.433, 24.341], [6.93, 1.696, 19.113], [10.135, 5.803, 22.865], [3.219, 1.579, 18.968], [10.068, 8.187, 20.488], [2.892, 3.638, 18.362], [1.39, 9.126, 20.282], [4.854, 4.112, 20.189], [10.134, 4.432, 24.337], [8.192, 5.436, 18.717], [3.408, 6.98, 18.675], [6.635, 9.684, 24.337], [1.588, 4.173, 20.285], [8.445, 9.404, 20.234], [4.885, 3.138, 23.965], [7.619, 2.074, 15.609], [4.806, 0.056, 18.486], [8.353, 8.088, 18.411], [10.067, 6.707, 18.827], [6.534, 2.933, 14.52], [7.558, 0.742, 11.56], [3.537, 8.325, 16.989], [4.125, 9.317, 14.112], [10.305, 1.283, 19.086], [6.654, 5.606, 20.77], [8.746, 6.769, 12.794], [4.813, 9.416, 17.045], [7.253, 2.472, 17.212], [4.581, 10.292, 15.529], [10.324, 8.68, 13.694], [5.04, 5.578, 18.736], [1.29, 3.498, 15.914], [2.415, 8.931, 14.26], [1.146, 1.562, 13.976], [1.079, 2.257, 19.744], [4.903, 3.499, 14.078], [5.026, 2.49, 18.884], [10.435, 4.09, 14.25], [6.338, 8.818, 16.747], [10.215, 10.131, 16.203], [1.901, 4.417, 17.23]]}, "run_times": ["melt and quench of 2 cells with the learned potential PET-MAD, 64 runs (170 atoms): 2,615 to 6,395 s each on 4 vCPUs (AMD EPYC, Intel Xeon).", "r²SCAN relaxation, 128 runs (170 atoms): 99 to 728 s each on 16 vCPUs (AMD EPYC, Intel Xeon).", "HSE06 single point, 4 runs (170 atoms): 606 to 1,028 s each on 16 vCPUs (AMD EPYC, Intel Xeon)."]}